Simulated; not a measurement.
{"formula": "Cu2RuGa", "space_group": "P4/mmm", "property": "relaxed structure and formation energy", "method": {"name": "r²SCAN", "program": "dft", "known_error": "On alloys and other crystals with few anions or none in our tests, it missed measured formation enthalpies by 0.05 eV per atom and volumes by 1.5% on average. Its competing phases and elements may have used any of our builds. Put on one zero, their energies agreed within 0.13 meV per atom in nine of ten, but about one magnetic run in fifty ended in another state."}, "notes": ["A learned potential took the relaxation's first steps, and DFT finished it. No distortion of lower symmetry was looked for, except any that an order of spins or orbitals brings, so the crystal may be unstable against one.", "The hull is built from a list of measured and predicted phases of these elements, in the same method. Most of those were relaxed by a learned potential and then loosely by DFT, which in a few left the potential's cell as it was.", "In our tests the cohesive energies of 22 transition metals missed by 0.4 eV per atom on average, and a compound carries its elements' errors in proportion.", "The states at the Fermi level are averaged over about 0.1 eV.", "The formation energy is relative to fcc Cu, hcp Ru and α-Ga.", "Our list of phases has no other structure of this formula, so none was compared.", "The calculation leaves out spin–orbit coupling, which is strong on Ru, and can change or remove the moments, and with them the order and any gap.", "r²SCAN can give a metal moments that are too large, or that the real one lacks, and can choose the wrong order."], "values": {"formation_energy_eV_per_atom": -0.107, "energy_above_hull_meV_per_atom": 61, "cohesive_energy_eV_per_atom": 4.34, "band_gap_eV": 0.0, "states_at_fermi_level_per_eV_per_atom": 0.37, "unenhanced_sommerfeld_coefficient_mJ_per_K2_per_mol_of_atoms": 0.88, "density_g_per_cm3": 9.71, "volume_Å3_per_atom": 12.74, "magnetic_order": "ferromagnetic", "kind_of_order_is_decided_in_this_method": true, "net_moment_μB_per_formula_unit": 0.83, "dimensions_of_bonding": 3, "is_polar": false, "nearest_neighbours_Å": {"Cu–Cu": 2.54, "Ru–Ga": 2.54}, "neighbours": {"Cu": "4 Cu at 2.54 Å, 4 Ru at 2.67 Å and 4 Ga at 2.67 Å [cuboctahedron]", "Ru": "4 Ga at 2.54 Å and 8 Cu at 2.67 Å [cuboctahedron]", "Ga": "4 Ru at 2.54 Å and 8 Cu at 2.67 Å [cuboctahedron]"}, "shortest_distances_of_other_pairs_Å": {"Ru–Ru": 3.6, "Ga–Ga": 3.6}, "lowest_mixture_of_other_formulas": [{"formula": "Ru5CuGa6", "space_group": "Immm", "share_of_atoms": 0.5, "formation_energy_eV_per_atom": -0.337, "structure_is_from": "Alexandria"}, {"formula": "Cu", "share_of_atoms": 0.458}, {"formula": "Ru", "share_of_atoms": 0.042}], "energy_above_that_mixture_meV_per_atom": 61}, "structure": {"cell": {"a": 3.595, "c": 3.942}, "sites": [["Cu", "2e", 0, 0.5, 0.5], ["Ru", "1a", 0, 0, 0], ["Ga", "1c", 0.5, 0.5, 0]], "relaxed_in": "r²SCAN", "before_relaxation": {"source": "a calculated one from the Alexandria database", "space_group": "P4/mmm", "cell": {"a": 3.636, "c": 3.968}, "sites": [["Cu", "2e", 0, 0.5, 0.5], ["Ru", "1a", 0, 0, 0], ["Ga", "1c", 0.5, 0.5, 0]]}}, "run_times": {"relaxation_and_ground_state": ["The learned potential PET-MAD, first guess at the structure, which DFT may not use (4 atoms): 16 s on 4 vCPUs (AMD EPYC).", "r²SCAN single point, 12 runs: from 5 s (4 atoms, 192 k-points, spin-polarised) to 25 s (8 atoms, 968 k-points, spin-polarised) on 4 vCPUs (AMD EPYC), summing to 2.4 min.", "r²SCAN single point (16 atoms, 1,014 k-points, spin-polarised): 49 s on 16 vCPUs (AMD EPYC).", "r²SCAN relaxation (4 atoms, 720 k-points, spin-polarised, 5 steps): 16 s on 4 vCPUs (AMD EPYC).", "r²SCAN relaxation, 2 runs (spin-polarised): 16 s (4 atoms, 4,056 k-points, 4 steps) and 17 s (8 atoms, 968 k-points, 5 steps) on 16 vCPUs (AMD EPYC).", "r²SCAN single point, 2 runs (8 atoms, 300 k-points, spin-polarised, light settings): 20 to 27 s each on 4 vCPUs (AMD EPYC).", "r²SCAN single point with band energies (4 atoms, 4,056 k-points, bands at 370 k-points, spin-polarised): 16 s on 16 vCPUs (AMD EPYC).", "Together these used 41 vCPU-minutes."]}}